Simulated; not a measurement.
{"formula": "LiHoS2", "space_group": "R-3m", "property": "band gap under pressure", "method": {"name": "r²SCAN, from cells of slightly less and more volume with the shape and atoms relaxed, at 0 K", "program": "our DFT code", "known_error": "In our tests of r²SCAN on nine mostly stiff crystals without moments, the gap's dE/d ln V was on average 1.0 eV from the measured one and its dE/dP 7 meV per GPa, though a soft crystal's error per GPa can be many times that; none of those tests used our PAW files with 4f in the core."}, "notes": ["With 4f held in the core, the band edges are those of the other electrons, and the real crystal may have a 4f level between them.", "The remaining notes are on the crystal's structure and ground state.", "Ho is calculated as trivalent, with its 4f electrons held in the core, so their moment and levels are left out. Its PAW file is pslibrary's, regenerated with an added f projector that was set by agreement with VASP.", "The gap in r²SCAN is usually too narrow, but the 4f levels that are left out, above all Pr's and Tb's, can really lie inside a wide gap, and make the real one narrower still."], "caution": "The crystal's structure or ground state is in some doubt; see the notes after the results.", "structure": {"cell": {"a": 3.883, "c": 18.489}, "sites": [["Li", "3a", 0, 0, 0], ["Ho", "3b", 0, 0, 0.5], ["S", "6c", 0, 0, 0.2495]], "relaxed_in": "r²SCAN", "starting_structure": "a calculated one from the Materials Project"}, "values": {"gap_slope_with_pressure_meV_per_GPa": -82.2, "gap_slope_with_log_volume_eV": 4.21, "least_direct_gap_slope_with_log_volume_eV": 2.48, "hydrostatic_bulk_modulus_GPa": 51.2}, "ground_state": {"method": "r²SCAN", "program": "our DFT code", "energy_above_hull_meV_per_atom": 0, "band_gap_eV": 2.37, "magnetic_order_without_4f_moments": "none"}, "notes_on_the_results": {"notes": ["With 2% less and more volume (steps of 0.02 in ln V), and the shape and atoms relaxed, the pressure changes by +1.07 and −0.98 GPa, which is a bulk modulus of 51.2 GPa. Each 1% of volume changes a by 0.26% and c by 0.49%.", "The r²SCAN gap changes by −86 meV when squeezed and by +82 meV when stretched, so dE/d ln V is 4.21 eV and dE/dP is −82.2 meV per GPa.", "The least direct gap changes by −52 meV when squeezed and by +48 meV when stretched, so its dE/d ln V is 2.48 eV and its dE/dP is −48.5 meV per GPa.", "The remaining notes are on the crystal's structure and ground state.", "Only estimates put some other structures of this formula higher, so one may still be lower. They rest partly on a stored DFT result in VASP's r²SCAN+rVV10, shifted by a fit to the scale of our DFT code's r²SCAN, and partly on a structure that a learned potential relaxed, and DFT didn't."]}, "run_times": {"this_property": ["Our DFT code, r²SCAN relaxation in a fixed cell, 5 runs (4 atoms, 500 k-points): from 6 s (1 step) to 9 s (3 steps) on 4 vCPUs (AMD EPYC), summing to 37 s.", "Our DFT code, r²SCAN single point with band energies, 3 runs (4 atoms, 108 k-points, bands at 36 k-points): 4 to 5 s each on 4 vCPUs (AMD EPYC), summing to 13 s.", "Together these used 3.3 vCPU-minutes."]}}